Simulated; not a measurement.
{"material": "Nb₃Ir on SiGe(110)", "family": "metallic compounds on silicon and germanium", "design": {"semiconductor": "SiGe", "face": "(110)", "contact": "Nb3Ir"}, "name": "Nb₃Ir on SiGe(110)", "semiconductor": "SiGe", "semiconductor_face": "(110)", "contact": "Nb3Ir", "contact_structure": "relaxed from COD 4124664", "contact_space_group": "Pm-3n", "spin": "none, so any magnetic order is left out", "terminating_element": null, "segregated_element": null, "method": "Periodic cells of alternating semiconductor and contact, each with two interfaces and its own orientation of the contact, which takes the strain. The learned potential PET-MAD chose each cell's endings and arrangement. Our DFT code then relaxed all but the semiconductor's middle in r²SCAN (PAW, 480 eV). A barrier joins r²SCAN's Fermi level to the bulk's HSE06 band edges through the electrostatic potential in that middle, with spin–orbit coupling in the valence edge. It and the interface energy are means of the cell's two interfaces. The interface energy is against the bulk semiconductor and the strained contact, whose strain energy is the learned potential's, at the chemical potentials given, which are in the middle of any range that is left free, and against the pure element for any added atoms. That with no reservoir has each cell at the potentials that favour it least, of those that the two crystals allow. A relaxation has settled once its forces are under 0.12 eV/Å and the next step promises under 0.03 eV, or once they are under 0.35 eV/Å and two steps have gained under 0.03 eV.", "check_against_measurements": {"summary": "This method failed its comparison with measurements on such contacts. Against published barriers of 12 compound contacts on Si and Ge, half of them sputtered nitrides and most with one reading, it was 0.30 eV off (root mean square). The difference between two contacts was 0.36 eV off, which is worse than the 0.26 eV of predicting none, and had the right sign in only 7 of 18 pairs that differ by 0.2 eV or more. Three of the nitrides, including the worst miss, had an amorphous layer at the interface, which the calculation lacks, but it fails without them too. SiGe and interface energies are unchecked. So these values are this method's, and aren't known to be a real contact's.", "properties": {}}, "notes": ["every interface is clean and at 0 K; the search lets the outer 3 to 4 Å of each crystal mix, which for a reactive metal can take up most or all of the contact, as that may be only 11 Å thick", "the search is short and can miss the lowest arrangement, and the barriers have no image lowering or band bending", "the k-mesh is shifted to leave out the zone's centre, so states at a band's very edge aren't sampled; a negative barrier means that the Fermi level lies in the band, and its size is rough", "VASP supplied the band edges' small steps from the k-mesh to the true extrema, and the spin–orbit shift", "SiGe is an ordered crystal, which stands for the alloy with equal parts"], "caution": "Some of these results are doubtful; see the notes after them.", "electron_barrier_eV": 0.52, "hole_barrier_eV": 0.52, "hse06_band_gap_eV": 1.03, "interface_energy_J_per_m2": 0.68, "interface_energy_with_no_reservoir_J_per_m2": 0.76, "values_are": "means over the cells", "cells_without_a_result": 0, "barrier_standard_error_eV": 0.14, "barrier_standard_error_is": "from the 0.14 eV by which such a contact's cells usually scatter", "chemical_potentials_against_the_elements_eV": {"Si": 0.01, "Ge": 0.01, "Nb": -0.32, "Ir": -0.99}, "cells": [{"contact_face": "(110)", "contact_strains_percent": [-6.8, -6.8], "area_angstrom2": 65.2, "formula": "Ge41Ir15Nb47Si41", "electron_barrier_eV": 0.52, "hole_barrier_eV": 0.52, "interface_energy_J_per_m2": 0.68, "rough_electron_barriers_at_the_semiconductors_upper_and_lower_faces_from_the_field_in_its_middle_eV": [0.58, 0.46], "k_mesh": [4, 4, 1], "largest_force_eV_per_angstrom": 0.066, "relaxation_settled": true, "thickest_mixed_layer_angstrom": 2.4, "contact_atoms": 62, "contact_atoms_over_3.6_angstrom_from_the_semiconductors": 33, "structure_from_the_learned_potential": {"lattice_angstrom": [[3.921, 5.545, 0.0], [-7.841, 5.545, 0.0], [1.86, 2.845, 40.613]], "species": ["Nb", "Nb", "Nb", "Nb", "Nb", "Nb", "Nb", "Nb", "Si", "Ir", "Ir", "Ir", "Nb", "Nb", "Nb", "Si", "Nb", "Ge", "Nb", "Si", "Ge", "Ge", "Si", "Si", "Ge", "Si", "Ge", "Si", "Si", "Si", "Ge", "Ge", "Ge", "Si", "Si", "Si", "Ge", "Ge", "Ge", "Si", "Si", "Si", "Ge", "Ge", "Ge", "Si", "Si", "Si", "Ge", "Ge", "Ge", "Si", "Si", "Si", "Ge", "Ge", "Ge", "Si", "Si", "Si", "Ge", "Ge", "Ge", "Si", "Si", "Si", "Ge", "Ge", "Ge", "Si", "Si", "Si", "Ge", "Ge", "Ge", "Ge", "Ge", "Si", "Ge", "Si", "Si", "Si", "Si", "Ge", "Ge", "Si", "Ge", "Si", "Ge", "Si", "Ge", "Nb", "Si", "Ge", "Ge", "Ge", "Nb", "Nb", "Si", "Si", "Nb", "Ge", "Nb", "Nb", "Ir", "Ir", "Ir", "Ir", "Nb", "Nb", "Nb", "Nb", "Nb", "Nb", "Nb", "Nb", "Nb", "Nb", "Nb", "Nb", "Ir", "Ir", "Ir", "Ir", "Nb", "Nb", "Nb", "Nb", "Nb", "Nb", "Nb", "Nb", "Nb", "Nb", "Nb", "Nb", "Ir", "Ir", "Ir", "Ir", "Nb", "Nb", "Nb", "Nb"], "cartesian_positions_angstrom": [[-5.964, 6.533, -15.291], [-2.047, 3.784, -15.285], [-4.011, 5.147, -15.291], [-0.058, 2.412, -15.265], [-3.556, 7.9, -14.416], [-0.552, 7.905, -14.384], [3.354, 5.172, -14.363], [0.349, 5.18, -14.307], [-2.008, 1.735, -13.649], [1.878, 3.118, -13.488], [-5.915, 4.496, -13.475], [-2.126, 5.798, -13.448], [0.401, 1.024, -12.243], [-0.724, 3.698, -12.192], [-4.54, 6.471, -12.206], [-1.979, 7.859, -12.164], [-3.591, 3.494, -12.014], [-3.894, 9.349, -11.828], [1.732, 5.578, -11.682], [1.574, 3.073, -11.1], [-2.19, 5.583, -10.903], [-1.881, 2.22, -10.22], [-4.305, 4.979, -9.956], [3.581, 5.365, -9.906], [-0.779, 7.623, -9.907], [-0.019, 5.199, -9.89], [-6.047, 6.642, -9.728], [-5.941, 8.2, -7.857], [-1.978, 2.786, -7.862], [-1.893, 8.38, -7.88], [-3.979, 9.598, -7.897], [-0.018, 4.117, -7.766], [-3.887, 4.24, -7.701], [-3.903, 5.628, -5.815], [-7.859, 5.489, -5.926], [0.009, 5.553, -5.868], [-1.932, 6.969, -5.917], [-5.913, 6.902, -5.856], [1.97, 6.916, -5.909], [-1.96, 8.317, -3.921], [-5.881, 8.317, -3.921], [-1.96, 2.772, -3.921], [-3.921, 4.158, -3.921], [-3.921, 9.703, -3.921], [0.0, 4.158, -3.921], [-3.921, 5.545, -1.96], [0.0, 0.0, -1.96], [0.0, 5.545, -1.96], [-1.96, 6.931, -1.96], [-5.881, 6.931, -1.96], [1.96, 6.931, -1.96], [-1.96, 8.317, 0.0], [-5.881, 8.317, 0.0], [-1.96, 2.772, 0.0], [-3.921, 4.158, 0.0], [-3.921, 9.703, 0.0], [0.0, 4.158, 0.0], [-3.921, 5.545, 1.96], [-7.841, 5.545, 1.96], [0.0, 5.545, 1.96], [-1.96, 6.931, 1.96], [-5.881, 6.931, 1.96], [1.96, 6.931, 1.96], [-1.96, 8.317, 3.921], [1.96, 2.772, 3.921], [-1.96, 2.772, 3.921], [-3.921, 4.158, 3.921], [-3.921, 9.703, 3.921], [0.0, 4.158, 3.921], [-3.927, 5.54, 5.878], [-7.852, 5.546, 5.881], [0.004, 5.548, 5.891], [-1.96, 6.918, 5.874], [-5.892, 6.929, 5.886], [1.962, 6.949, 5.91], [-3.919, 9.612, 7.78], [-3.908, 4.129, 7.818], [1.902, 2.793, 7.838], [-0.012, 4.226, 7.895], [-1.94, 8.276, 7.85], [-1.93, 2.78, 7.902], [-3.986, 5.553, 9.737], [-4.008, 10.975, 9.729], [-5.997, 6.917, 9.753], [-1.99, 6.927, 9.836], [0.039, 5.608, 9.891], [-1.888, 1.447, 9.921], [-0.277, 4.206, 11.74], [-4.048, 4.269, 11.78], [-2.06, 8.366, 11.804], [-3.854, 9.967, 11.9], [0.11, 1.594, 11.952], [-5.052, 6.658, 12.17], [1.838, 3.545, 12.763], [1.52, 6.846, 12.878], [-1.81, 6.251, 13.022], [-2.101, 3.822, 13.505], [-3.675, 7.982, 14.04], [-6.122, 6.567, 14.303], [-4.084, 5.266, 14.302], [-0.651, 8.123, 14.312], [-0.228, 2.425, 14.429], [3.274, 5.176, 14.437], [0.308, 5.25, 14.459], [-6.057, 4.542, 15.571], [1.844, 3.146, 15.639], [-2.146, 5.949, 15.649], [-2.236, 1.718, 15.697], [-3.581, 3.834, 16.535], [-4.549, 6.692, 16.578], [-0.679, 3.874, 16.604], [0.279, 1.028, 16.694], [-2.124, 8.046, 17.427], [-0.204, 6.609, 17.435], [-4.089, 9.398, 17.46], [1.752, 5.189, 17.469], [-5.552, 5.244, 18.506], [-1.657, 2.47, 18.516], [-2.641, 5.229, 18.495], [1.28, 2.455, 18.517], [-4.109, 3.145, 19.452], [-0.198, 0.376, 19.487], [-4.097, 7.32, 19.463], [-0.193, 4.545, 19.482], [-2.639, 9.388, 20.416], [1.273, 6.606, 20.426], [-1.651, 6.63, 20.422], [2.273, 3.852, 20.437], [-4.107, 5.229, 21.395], [-0.187, 2.463, 21.408], [-2.148, 3.844, 21.414], [-6.066, 6.619, 21.402], [-3.612, 8.007, 22.37], [0.311, 5.242, 22.384], [-0.688, 7.993, 22.372], [3.237, 5.222, 22.383], [-2.145, 5.924, 23.338], [1.779, 3.168, 23.351], [-6.084, 4.532, 23.33], [-2.15, 1.769, 23.347], [-4.612, 6.592, 24.283], [-0.67, 3.847, 24.347], [-3.621, 3.85, 24.302], [0.308, 1.104, 24.291]]}, "structure_relaxed_in_r2scan": {"lattice_angstrom": [[3.921, 5.545, 0.0], [-7.841, 5.545, 0.0], [1.862, 2.976, 40.64]], "species": ["Nb", "Nb", "Nb", "Nb", "Nb", "Nb", "Nb", "Nb", "Si", "Ir", "Ir", "Ir", "Nb", "Nb", "Nb", "Si", "Nb", "Ge", "Nb", "Si", "Ge", "Ge", "Si", "Si", "Ge", "Si", "Ge", "Si", "Si", "Si", "Ge", "Ge", "Ge", "Si", "Si", "Si", "Ge", "Ge", "Ge", "Si", "Si", "Si", "Ge", "Ge", "Ge", "Si", "Si", "Si", "Ge", "Ge", "Ge", "Si", "Si", "Si", "Ge", "Ge", "Ge", "Si", "Si", "Si", "Ge", "Ge", "Ge", "Si", "Si", "Si", "Ge", "Ge", "Ge", "Si", "Si", "Si", "Ge", "Ge", "Ge", "Ge", "Ge", "Si", "Ge", "Si", "Si", "Si", "Si", "Ge", "Ge", "Si", "Ge", "Si", "Ge", "Si", "Ge", "Nb", "Si", "Ge", "Ge", "Ge", "Nb", "Nb", "Si", "Si", "Nb", "Ge", "Nb", "Nb", "Ir", "Ir", "Ir", "Ir", "Nb", "Nb", "Nb", "Nb", "Nb", "Nb", "Nb", "Nb", "Nb", "Nb", "Nb", "Nb", "Ir", "Ir", "Ir", "Ir", "Nb", "Nb", "Nb", "Nb", "Nb", "Nb", "Nb", "Nb", "Nb", "Nb", "Nb", "Nb", "Ir", "Ir", "Ir", "Ir", "Nb", "Nb", "Nb", "Nb"], "cartesian_positions_angstrom": [[-5.955, 6.477, -15.26], [-2.105, 3.687, -15.322], [-4.002, 5.107, -15.216], [-0.049, 2.344, -15.263], [-3.573, 7.858, -14.375], [-0.528, 7.824, -14.372], [3.319, 5.14, -14.385], [0.316, 5.104, -14.276], [-2.015, 1.677, -13.633], [1.865, 3.095, -13.495], [-5.952, 4.412, -13.409], [-2.067, 5.709, -13.443], [0.484, 0.956, -12.309], [-0.736, 3.561, -12.075], [-4.467, 6.624, -12.046], [-1.992, 7.767, -12.169], [-3.625, 3.495, -12.042], [-3.943, 9.33, -11.829], [1.746, 5.56, -11.654], [1.617, 3.016, -11.094], [-2.2, 5.463, -10.916], [-1.869, 2.173, -10.122], [-4.334, 4.97, -9.919], [3.541, 5.423, -9.862], [-0.806, 7.598, -9.95], [-0.037, 5.156, -9.897], [-6.071, 6.607, -9.66], [-5.94, 8.227, -7.839], [-1.977, 2.809, -7.792], [-1.877, 8.355, -7.874], [-3.955, 9.604, -7.913], [-0.019, 4.139, -7.748], [-3.888, 4.242, -7.687], [-3.907, 5.63, -5.804], [-7.855, 5.48, -5.925], [0.01, 5.558, -5.847], [-1.932, 6.962, -5.9], [-5.916, 6.909, -5.853], [1.973, 6.906, -5.883], [-1.96, 8.317, -3.921], [-5.881, 8.317, -3.921], [-1.96, 2.772, -3.921], [-3.921, 4.158, -3.921], [-3.921, 9.703, -3.921], [0.0, 4.158, -3.921], [-3.921, 5.545, -1.96], [0.0, 0.0, -1.96], [0.0, 5.545, -1.96], [-1.96, 6.931, -1.96], [-5.881, 6.931, -1.96], [1.96, 6.931, -1.96], [-1.96, 8.317, 0.0], [-5.881, 8.317, 0.0], [-1.96, 2.772, 0.0], [-3.921, 4.158, 0.0], [-3.921, 9.703, 0.0], [0.0, 4.158, 0.0], [-3.921, 5.545, 1.96], [-7.841, 5.545, 1.96], [0.0, 5.545, 1.96], [-1.96, 6.931, 1.96], [-5.881, 6.931, 1.96], [1.96, 6.931, 1.96], [-1.96, 8.317, 3.921], [1.96, 2.772, 3.921], [-1.96, 2.772, 3.921], [-3.921, 4.158, 3.921], [-3.921, 9.703, 3.921], [0.0, 4.158, 3.921], [-3.929, 5.539, 5.865], [-7.845, 5.543, 5.874], [0.01, 5.543, 5.881], [-1.958, 6.908, 5.864], [-5.89, 6.936, 5.895], [1.969, 6.942, 5.899], [-3.914, 9.629, 7.783], [-3.9, 4.097, 7.772], [1.918, 2.795, 7.851], [-0.006, 4.223, 7.879], [-1.951, 8.278, 7.818], [-1.916, 2.759, 7.883], [-3.985, 5.501, 9.682], [-4.034, 11.019, 9.717], [-5.95, 6.901, 9.774], [-2.006, 6.919, 9.802], [0.05, 5.627, 9.855], [-1.894, 1.5, 9.947], [-0.336, 4.161, 11.634], [-4.098, 4.293, 11.753], [-2.117, 8.393, 11.729], [-3.9, 9.969, 11.888], [0.104, 1.592, 11.968], [-5.02, 6.66, 12.179], [1.762, 3.59, 12.836], [1.535, 6.918, 12.96], [-1.899, 6.336, 13.086], [-2.115, 3.903, 13.478], [-3.706, 8.051, 14.062], [-6.135, 6.62, 14.282], [-4.078, 5.345, 14.309], [-0.613, 8.22, 14.26], [-0.259, 2.488, 14.386], [3.285, 5.271, 14.428], [0.253, 5.341, 14.497], [-6.059, 4.583, 15.542], [1.806, 3.233, 15.591], [-2.166, 6.034, 15.689], [-2.236, 1.825, 15.734], [-3.624, 3.887, 16.561], [-4.571, 6.776, 16.596], [-0.695, 3.951, 16.59], [0.276, 1.1, 16.671], [-2.132, 8.119, 17.509], [-0.224, 6.667, 17.519], [-4.08, 9.49, 17.436], [1.742, 5.274, 17.517], [-5.571, 5.306, 18.496], [-1.663, 2.536, 18.527], [-2.658, 5.301, 18.511], [1.289, 2.538, 18.52], [-4.107, 3.225, 19.497], [-0.184, 0.455, 19.502], [-4.105, 7.392, 19.483], [-0.195, 4.605, 19.5], [-2.654, 9.472, 20.447], [1.267, 6.675, 20.456], [-1.654, 6.704, 20.444], [2.268, 3.931, 20.455], [-4.123, 5.297, 21.427], [-0.202, 2.526, 21.431], [-2.158, 3.925, 21.447], [-6.065, 6.699, 21.449], [-3.604, 8.082, 22.421], [0.302, 5.308, 22.408], [-0.708, 8.069, 22.411], [3.235, 5.29, 22.422], [-2.164, 5.986, 23.36], [1.785, 3.233, 23.364], [-6.076, 4.615, 23.389], [-2.159, 1.84, 23.374], [-4.594, 6.681, 24.374], [-0.648, 3.931, 24.394], [-3.619, 3.916, 24.322], [0.305, 1.178, 24.324]]}}], "notes_on_the_results": {"notes": ["in its cell the two crystals have mixed, so the interface isn't abrupt: the barrier there is that of the mixed layer found, and not of the contact's own crystal and face, and the interface energy includes the heat of that reaction, as far as this thin cell and short search let it go", "the search could add or remove atoms at the chemical potentials given, as if from a reservoir, and the interface energy includes what that gained; had the two crystals been their only source, with pure elements left over, the same cells would give 0.76 J/m², or less if those elements reacted in turn"]}, "run_times": ["structure search with the learned potential PET-MAD (144 atoms): 670 s on 16 vCPUs (AMD EPYC).", "r²SCAN relaxation in our DFT code (144 atoms): 382 s on 16 vCPUs (AMD EPYC).", "r²SCAN single point in our DFT code (144 atoms): 718 s on 16 vCPUs (AMD EPYC)."]}